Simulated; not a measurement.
{"formula": "C5H11N13O7", "space_group": "P-1", "property": "relaxed structure and formation energy", "method": {"name": "r²SCAN+rVV10", "program": "dft", "known_error": "On molecular and organic crystals with hydrogen in our tests, none with a Hubbard U, it put 14 formation energies 0.1 eV per atom below their measured enthalpies, and made volumes 5% too small, on average. Its competing phases and elements may have used any of our builds. Put on one zero, their energies agreed within 0.13 meV per atom in nine of ten, but about one magnetic run in fifty ended in another state."}, "notes": ["The hull is built from a list of measured and predicted phases of these elements, in the same method. Most of those were relaxed by a learned potential and then loosely by DFT, which in a few left the potential's cell as it was.", "The formation energy leaves out zero-point energy, which matters with so much hydrogen, and in our tests those of compounds rich in N–H bonds lay 0.06 to 0.19 eV per atom below their measured enthalpies.", "The cohesive energy is relative to free atoms, and not to free molecules.", "An organic compound can lie far above the hull and still keep, since its bonds change only over high barriers.", "The groups are judged by their atoms' distances, and leave out bonds to metals.", "A label such as C1 counts that element's sites, in the structure's order.", "The formation energy is relative to graphite, H₂ molecules, O₂ molecules and N₂ molecules.", "Our list of phases has no other structure of this formula, so none was compared.", "In a crystal of molecules, the gap in r²SCAN+rVV10 was typically 35 to 45% narrower than by G₀W₀ in our tests."], "structure": {"cell": {"a": 6.253, "b": 9.647, "c": 11.062, "alpha": 77.82, "beta": 76.99, "gamma": 88.97}, "sites": [["C", "2i", 0.1405, 0.0407, 0.1406], ["C", "2i", 0.1653, 0.8231, 0.2424], ["C", "2i", 0.2163, 0.6749, 0.2687], ["C", "2i", 0.3144, 0.4658, 0.2336], ["C", "2i", 0.3411, 0.3438, 0.4201], ["H", "2i", -0.0041, 0.1056, 0.3184], ["H", "2i", 0.1069, 0.2489, 0.073], ["H", "2i", 0.1174, 0.825, 0.5018], ["H", "2i", 0.1491, 0.7022, 0.6157], ["H", "2i", 0.2159, 0.1508, 0.9573], ["H", "2i", 0.2047, 0.6082, 0.0043], ["H", "2i", 0.2594, 0.8802, 0.0387], ["H", "2i", 0.294, 0.3739, 0.6005], ["H", "2i", 0.3923, 0.2075, 0.5766], ["H", "2i", 0.4642, 0.6493, 1.0017], ["H", "2i", 0.4641, 0.1702, 0.3367], ["O", "2i", 0.0837, 0.6084, 0.8536], ["O", "2i", 0.1345, 0.8046, 0.5891], ["O", "2i", 0.2032, 0.5224, 0.6857], ["O", "2i", 0.2436, 0.4063, 0.87], ["O", "2i", 0.3235, 0.1407, 0.7944], ["O", "2i", 0.379, 0.9153, 0.8542], ["O", "2i", 0.4557, 0.0166, 0.6542], ["N", "2i", 0.0701, 0.0291, 0.2665], ["N", "2i", 0.0852, 0.8936, 0.3302], ["N", "2i", 0.1483, 0.1544, 0.0501], ["N", "2i", 0.1772, 0.5117, 0.8047], ["N", "2i", 0.2021, 0.9097, 0.1239], ["N", "2i", 0.2178, 0.6011, 0.383], ["N", "2i", 0.2702, 0.5983, 0.1743], ["N", "2i", 0.2789, 0.4707, 0.3587], ["N", "2i", 0.3041, 0.6569, 0.0458], ["N", "2i", 0.3437, 0.3061, 0.5408], ["N", "2i", 0.3853, 0.0236, 0.7687], ["N", "2i", 0.3867, 0.3462, 0.2077], ["N", "2i", 0.4006, 0.2702, 0.328]], "relaxed_in": "r²SCAN+rVV10", "before_relaxation": {"source": "a measured one from the Crystallography Open Database", "space_group": "P-1", "cell": {"a": 6.582, "b": 9.631, "c": 11.199, "alpha": 77.52, "beta": 75.29, "gamma": 89.24}, "sites": [["C", "2i", 0.1425, 0.0428, 0.1376], ["C", "2i", 0.1723, 0.8244, 0.2371], ["C", "2i", 0.2239, 0.6766, 0.2629], ["C", "2i", 0.3196, 0.4656, 0.2295], ["C", "2i", 0.3458, 0.3465, 0.4156], ["H", "2i", 0.0299, 0.0989, 0.2993], ["H", "2i", 0.1048, 0.2378, 0.0675], ["H", "2i", 0.1095, 0.8139, 0.5101], ["H", "2i", 0.1243, 0.7125, 0.6145], ["H", "2i", 0.1945, 0.1522, 0.9679], ["H", "2i", 0.197, 0.602, 0.022], ["H", "2i", 0.256, 0.8887, 0.0456], ["H", "2i", 0.3036, 0.3714, 0.5841], ["H", "2i", 0.3873, 0.227, 0.5661], ["H", "2i", 0.422, 0.655, 0.997], ["H", "2i", 0.451, 0.179, 0.338], ["O", "2i", 0.0772, 0.6032, 0.8514], ["O", "2i", 0.0985, 0.8017, 0.5908], ["O", "2i", 0.1976, 0.525, 0.6805], ["O", "2i", 0.2525, 0.4117, 0.8588], ["O", "2i", 0.3143, 0.137, 0.7905], ["O", "2i", 0.3887, 0.9178, 0.8529], ["O", "2i", 0.454, 0.0132, 0.6521], ["N", "2i", 0.0781, 0.0292, 0.262], ["N", "2i", 0.0962, 0.8924, 0.3255], ["N", "2i", 0.1479, 0.1568, 0.0478], ["N", "2i", 0.1756, 0.5124, 0.7982], ["N", "2i", 0.205, 0.9122, 0.1188], ["N", "2i", 0.2299, 0.6059, 0.3771], ["N", "2i", 0.2741, 0.5981, 0.171], ["N", "2i", 0.2883, 0.4732, 0.353], ["N", "2i", 0.2899, 0.6535, 0.0425], ["N", "2i", 0.3456, 0.3112, 0.5349], ["N", "2i", 0.3842, 0.0222, 0.7659], ["N", "2i", 0.3859, 0.3462, 0.205], ["N", "2i", 0.402, 0.2731, 0.3252]]}}, "values": {"formation_energy_eV_per_atom": -0.227, "energy_above_hull_meV_per_atom": 401, "cohesive_energy_eV_per_atom": 4.3, "band_gap_eV": 2.63, "gap_is_direct": false, "least_direct_gap_eV": 2.64, "density_g_per_cm3": 1.91, "volume_Å3_per_atom": 8.82, "magnetic_order": "none", "covalent_groups_of_non_metals_per_formula_unit": {"C5H9N11": 1, "H2O": 1, "NO3": 2}, "dimensions_of_bonding": 0, "is_polar": false, "nearest_neighbours_Å": {"H–O": 0.97, "H–N": 1.01, "O–N": 1.24, "C–N": 1.3}, "neighbours": {"C1, C4 and C5": "3 N at 1.30 to 1.36 Å", "C2 and C3": "2 N at 1.30 to 1.38 Å and 1 C at 1.44 Å", "H1": "1 N at 1.07 Å, facing 1 O at 1.56 Å (N–H···O 170°)", "H2, H5, H6, H7, H8, H9 and H11": "1 N at 1.01 to 1.03 Å, facing 1 O at 1.80 to 1.99 Å (N–H···O 148 to 177°)", "H3": "1 O at 0.97 Å, facing 1 N at 1.93 Å (O–H···N 172°)", "H4": "1 O at 0.98 Å, facing 1 O at 1.80 Å (O–H···O 169°)", "H10": "1 N at 1.02 Å, facing 1 N at 2.29 Å (N–H···N 129°)", "O1, O3, O4, O5, O6 and O7": "1 N at 1.24 to 1.27 Å", "O2": "2 H at 0.97 and 0.98 Å (108° apart)", "N1 and N13": "1 H at 1.03 to 1.07 Å, 1 C at 1.34 Å and 1 N at 1.36 to 1.40 Å (C–N–N 111 to 114°)", "N2, N6 and N12": "1 C at 1.30 to 1.32 Å and 1 N at 1.36 to 1.40 Å (C–N–N 101 to 105°)", "N3 and N10": "2 H at 1.01 to 1.03 Å (119° apart) and 1 C at 1.31 Å", "N4 and N11": "3 O at 1.24 to 1.27 Å", "N5": "1 H at 1.03 Å and 2 C at 1.35 and 1.37 Å (C–N–C 107°)", "N7 and N8": "2 C at 1.36 to 1.38 Å and 1 N at 1.37 to 1.38 Å", "N9": "2 H at 1.02 Å (110° apart) and 1 N at 1.38 Å"}, "lowest_mixture_of_other_formulas": [{"formula": "NH4HCO3", "space_group": "Pccn", "share_of_atoms": 0.556, "formation_energy_eV_per_atom": -0.965, "structure_is_from": "the Materials Project"}, {"formula": "N2", "space_group": "P4_2/mnm", "share_of_atoms": 0.278, "formation_energy_eV_per_atom": -0.047, "structure_is_from": "the Materials Project"}, {"formula": "C3H3O3N3", "space_group": "C2/c", "share_of_atoms": 0.111, "formation_energy_eV_per_atom": -0.711, "structure_is_from": "the Materials Project"}, {"formula": "C", "share_of_atoms": 0.056}], "energy_above_that_mixture_meV_per_atom": 401}, "measured": ["Measured at 160 K: a = 6.582 Å, b = 9.631 Å, c = 11.199 Å, α = 77.52°, β = 75.29° and γ = 89.24° (Lei et al., Dalton Transactions, 2021; COD 7708242). The relaxed volume is 5.2% smaller. In the measured cell, the relaxed fractional coordinates put every atom but H within 0.24 Å of its measured place, and every H within 0.30 Å. A measured place of H is often rough, above all where it was found with X-rays, which hardly see H and put it too near the atom that it is bonded to.", "Measured: volume 9.30 Å³/atom (160 K, diffraction)."], "notes_on_the_results": {"notes": ["DFT reaches this structure both by itself and after a learned potential has taken the relaxation's first steps. No distortion of lower symmetry was looked for, except any that an order of spins or orbitals brings, so the crystal may be unstable against one.", "Its volume ends 5% smaller than in the measured structure from which it began. The calculation leaves out thermal and zero-point expansion.", "The strongest bonds, judged by their lengths, form separate C₅H₉N₁₁, NO₃ and H₂O groups, and the shortest contact between those is H–O at 1.56 Å. Between atoms other than H it is O–N at 2.62 Å.", "No moments survive from a start with parallel spins.", "The band gap is indirect, from the zone-boundary point k = (0, 0.5, 0) to Γ. The least direct gap lies at Γ. Here k is in the reciprocal axes of the conventional cell."]}, "run_times": {"relaxation_and_ground_state": ["The learned potential PET-MAD, first guess at the structure, which DFT may not use (72 atoms): 50 s on 4 vCPUs (AMD EPYC).", "r²SCAN+rVV10 single point, 2 runs (72 atoms, spin-polarised): 18 s (16 k-points) and 28 s (18 k-points) on 16 vCPUs (Intel Xeon).", "r²SCAN+rVV10 relaxation, 4 runs (72 atoms): from 18 s (16 k-points, 2 steps) to 56 s (18 k-points, 18 steps) on 16 vCPUs (Intel Xeon), summing to 2.4 min.", "r²SCAN+rVV10 single point with band energies, 2 runs (72 atoms, 16 k-points): 15 s (bands at 15 k-points) and 61 s (bands at 79 k-points) on 16 vCPUs (Intel Xeon).", "Together these used 75 vCPU-minutes."]}}